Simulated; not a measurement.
{"formula": "CuTe2", "space_group": "Pnnm", "property": "band gap", "method": {"name": "HSE06, without phonons or spin–orbit coupling, but for the values that name the coupling", "program": "dft", "known_error": "In our tests HSE06 closed several narrow gaps, of up to 0.3 eV, and an optical one of 0.75 eV. A zero can also be false where the real crystal has a lower symmetry."}, "notes": ["The calculation keeps the crystal's symmetry, so it could miss a gap that needs orbitals or charges to order, or atoms to pair."], "caution": "The crystal's structure or ground state is in some doubt; see the notes after the results.", "values": {"band_gap_eV": 0.0, "band_gap_with_spin_orbit_eV": 0.0}, "measured": ["Measured on CuTe2 (Pa-3): band gap 0 eV (a metal, no gap)."], "structure": {"cell": {"a": 5.515, "b": 6.674, "c": 4.004}, "sites": [["Cu", "2a", 0, 0, 0], ["Te", "4g", 0.1977, 0.3734, 0]], "relaxed_in": "r²SCAN+rVV10", "starting_structure": "a calculated one from the Alexandria database"}, "ground_state": {"method": "r²SCAN+rVV10", "program": "dft", "energy_above_hull_meV_per_atom": 24, "band_gap_eV": 0.0, "band_gap_with_spin_orbit_eV": 0.0, "magnetic_order": "none"}, "notes_on_the_results": {"notes": ["When HSE06 is made self-consistent with spin–orbit coupling, there is still no gap.", "The remaining notes are on the crystal's structure and ground state.", "Another structure of this formula, one built by analogy with a form of AuTe₂, in space group P2/c, lies 8 meV per atom below the crystal."]}, "run_times": {"this_property": ["HSE06 single point with band energies (6 atoms, 96 k-points, bands at 10 k-points): 24 s on 16 vCPUs (AMD EPYC).", "HSE06 single point (6 atoms, 96 k-points): 17 s on 16 vCPUs (AMD EPYC).", "r²SCAN+SOC single point with band energies (6 atoms, 200 k-points, with a search for the band edges over many further k-points): 13 s on 16 vCPUs (AMD EPYC).", "HSE06+SOC single point with band energies (6 atoms, 96 k-points, bands at 2 k-points): 2.0 min on 16 vCPUs (AMD EPYC).", "r²SCAN single point, 2 runs (6 atoms): 6 s (60 k-points) and 12 s (600 k-points) on 4 vCPUs (AMD EPYC).", "r²SCAN single point with band energies (6 atoms, 280 k-points, bands at 256 k-points): 8 s on 16 vCPUs (AMD EPYC).", "Together these used 49 vCPU-minutes."]}}